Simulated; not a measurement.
{"formula": "Ba3Mg2Al7", "space_group": "R-3m", "property": "optical response and colour of a metal", "method": {"name": "r²SCAN", "program": "dft", "known_error": "In our tests on 21 metals, its reflectance near 633 nm missed the measured one by 4 percentage points in the median, but by 19 to 28 in copper, TiN and AuAl₂, and in an earlier test by 38 in VN."}, "notes": ["The spectrum is that of independent particles, without local fields or spin–orbit coupling. The free electrons' damping isn't calculated, but taken as 0.1 eV. The transitions between bands are smeared by 0.1 eV, and their lifetimes, which would smooth peaks and dips, are left out.", "A reflectance is a flat surface's at normal incidence, and the colour is that of its mirror reflection in daylight. They and ε are means over polarisations. The film is free-standing and has that mean ε, and the sunlight is AM1.5G. The sphere is far smaller than the wavelength, and a value for a range is a mean over photon energy.", "The lowest plasmon is taken as the first energy at which ε₁ rises through zero with an ε₂ under 2, or under 5 if that zero is sharp. The strongest peak of energy loss can lie far higher. Over 8 eV ε₁ often grazes zero, so the plasmon can be many eV wide, and another zero could have counted. Its energy hasn't been tested against measurement."], "values": {"unscreened_plasma_energy_of_free_electrons_eV": 4.19, "least_unscreened_plasma_energy_over_polarisations_eV": 3.83, "polarisation_of_plasmon_and_onset": "across c", "lowest_plasmon_eV": 11.28, "interband_onset_eV": null, "reflectance_percent": {"450 nm": 63, "550 nm": 63, "633 nm": 62, "650 nm": 62}, "permittivity_at_633_nm": {"ε1": -6.5, "ε2": 25}, "interband_ε2": {"0.5 eV": 58, "0.75 eV": 51, "1 eV": 39, "1.25 eV": 37, "1.5 eV": 30, "2 eV": 24, "3 eV": 12, "5 eV": 3.9}, "plasmonic_quality_−ε1/ε2_at_633_nm": 0.26, "colour_CIELAB": {"L*": 84, "a*": -1, "b*": 1, "C*": 1}, "sunlight_absorbed_by_an_opaque_piece_percent": 35, "daylight_through_a_10_nm_film_percent": 19, "width_of_hyperbolic_range_eV": 0.0, "absorption_of_a_small_sphere_in_water_um2_per_um3": {"400 to 700 nm": 14, "700 to 1350 nm": 4.4}, "mean_interband_ε2_from_800_to_2500_nm": 42}, "structure": {"cell": {"a": 6.024, "c": 28.465}, "sites": [["Ba", "3a", 0, 0, 0], ["Ba", "6c", 0, 0, 0.1427], ["Mg", "6c", 0, 0, 0.3342], ["Al", "3b", 0, 0, 0.5], ["Al", "18h", 0.1656, 0.8344, 0.2507]], "relaxed_in": "r²SCAN", "starting_structure": "a calculated one from the Alexandria database"}, "ground_state": {"method": "r²SCAN", "program": "dft", "energy_above_hull_meV_per_atom": 40, "magnetic_order": "none"}, "notes_on_the_results": {"notes": ["The free electrons' plasma energy is 4.19 eV (4.4 across c and 3.8 along c). The plasmon is given for light polarised across c, where the crystal conducts best. With the transitions between bands, the lowest plasmon lies at 11.28 eV, where that polarisation's ε₁ rises through zero and ε₂, with the free electrons' part, is 0.20.", "For light polarised across c, the ε₂ of the transitions between bands is already over 1 at 0.3 eV, the lowest energy that is looked at, so no onset is given. A clear window, in which it stays under 1 just above the plasmon, is looked for only where the plasmon lies under 5 eV.", "At 633 nm, depending on the polarisation, it reflects 61% across c and 65% along c, a contrast of 4 points.", "The absorption of a small sphere of it in water has no strong, clear peak between 0.5 and 5 eV, but rises to 108 μm² per μm³ by 5 eV. The sphere's plasmon needs ε₁ near −3.5 and a small ε₂.", "From 0.88 eV to 1.17 eV, ε₁ is negative for one polarisation and positive for another, and that is the widest of several such stretches. But to count as hyperbolic it has to be larger in size than ε₂ in both, and no such range is 0.05 eV wide. Within that stretch it comes nearest at 1.02 eV, where ε is −8.9 + 36i across c and 1.9 + 48i along c."]}, "run_times": {"this_property": ["r²SCAN single point with independent-particle optics (12 atoms, 196 k-points, 137 bands, k·p interpolation between the k-points): 80 s on 4 vCPUs (AMD EPYC)."]}}